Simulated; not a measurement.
{"formula": "RbScS2", "space_group": "R-3m", "property": "band gap", "method": {"name": "HSE06, without phonons or spin–orbit coupling, but for the values that name the coupling", "program": "dft", "known_error": "In our tests on 150 semiconductors to which it gave 1 to 4 eV, HSE06 missed the measured gap by 0.3 eV on average, and was up to about 1 eV too narrow in ionic ones."}, "notes": ["HSE06's band edges were sought on its k-mesh, at points where the ground state's bands lie at or near their edges, and where its own levels pointed to a narrower gap. So a place that symmetry doesn't fix is usually taken from those bands, and is only rough.", "Coordinates of k are in the reciprocal axes of the conventional cell."], "structure": {"cell": {"a": 3.85, "c": 22.754}, "sites": [["Rb", "3a", 0, 0, 0], ["Sc", "3b", 0, 0, 0.5], ["S", "6c", 0, 0, 0.2278]], "relaxed_in": "r²SCAN", "starting_structure": "a measured one from the Crystallography Open Database"}, "values": {"band_gap_eV": 2.8, "gap_type": "indirect", "valence_top_at": "Γ", "conduction_bottom_at": "zone-boundary point k = (0, 0.5, 1)", "least_direct_gap_eV": 3.68, "least_direct_gap_at": "near k = (0.28, 0, 1.18)", "band_gap_with_spin_orbit_eV": 2.77}, "ground_state": {"method": "r²SCAN", "program": "dft", "energy_above_hull_meV_per_atom": 0, "band_gap_eV": 2.13, "magnetic_order": "none"}, "notes_on_the_results": {"notes": ["The gap with spin–orbit coupling is HSE06's, less the 0.03 eV that the coupling takes from the gap in r²SCAN on this structure."]}, "run_times": {"this_property": ["HSE06 single point with band energies (4 atoms, 100 k-points, bands at 3 k-points): 8 s on 16 vCPUs (AMD EPYC).", "r²SCAN+SOC single point with band energies (4 atoms, 100 k-points, with a search for the band edges over many further k-points): 7 s on 16 vCPUs (AMD EPYC).", "Together these used 4.0 vCPU-minutes.", "Of these, the runs added for a study of the band edges with spin–orbit coupling (methods run: r²SCAN+SOC) used 1.9 vCPU-minutes.", "A calculation may also rest on runs that weren't added for it."]}}